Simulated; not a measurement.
{"formula": "Fe3B", "space_group": "Pnma", "property": "vacancy", "of": {"defect": "B vacancy", "charge": 0}, "method": {"name": "r²SCAN supercell, relaxed in a fixed cell", "program": "dft", "known_error": "In 25 pure metals the vacancy's energy was 0.3 eV from the measured one on average and up to 1.1 eV off; no alloy or metallic compound was checked, and of magnetic compounds only two oxides, whose O vacancies were 0.3 and 0.9 eV too high."}, "notes": ["It is in a ferromagnetic supercell of 96 atoms that repeats every 9.7 Å.", "In the compound the chemical potential of B is at most its element's, and wherever it is lower, the vacancy costs less by as much.", "The remaining notes are on the crystal's structure and ground state.", "r²SCAN puts the magnetic metals Cr, Fe and Co too low in energy beside many of their compounds, so one that has been made can seem unstable, most of all where that element is among its competing phases.", "r²SCAN can give a metal moments that are too large, or that the real one lacks, and can choose the wrong order."], "values": {"formation_energy_with_its_atom_put_in_its_element_eV": 1.75, "the_same_with_no_atom_moved_eV": 1.98, "element_as": "α-rhombohedral B (space group R-3m)", "change_of_net_moment_muB": 0.8}, "structure": {"cell": {"a": 5.491, "b": 6.702, "c": 4.322}, "sites": [["Fe", "4c", 0.0196, 0.25, 0.1088], ["Fe", "8d", 0.1761, 0.0552, 0.6459], ["B", "4c", 0.386, 0.25, 0.9209]], "relaxed_in": "r²SCAN", "starting_structure": "a calculated one from the Materials Project"}, "ground_state": {"method": "r²SCAN", "program": "dft", "energy_above_hull_meV_per_atom": 21, "magnetic_order": "ferromagnetic"}, "notes_on_the_results": {"notes": ["Relaxing moves the nearest atoms: 9 Fe by between 0.12 Å inwards and 0.12 Å outwards.", "A learned potential (PET-OMat) gave DFT its first guess, and found no other low minimum by pushing the atoms around this vacancy."]}, "run_times": {"this_property": ["The learned potential PET-OMat, relaxations of a supercell with a vacancy (95 atoms, 1 defect position): 36 s on 16 vCPUs (Intel Xeon).", "r²SCAN relaxation in a fixed cell, 2 runs (16 k-points, spin-polarised): 3.1 min (96 atoms, 4 steps) and 3.5 min (95 atoms, 5 steps) on 16 vCPUs (AMD EPYC).", "r²SCAN single point, 3 runs (spin-polarised): from 2.3 min (95 atoms, 16 k-points) to 14 min (95 atoms, 168 k-points) on 16 vCPUs (AMD EPYC), summing to 19 min.", "r²SCAN single point (16 atoms, 96 k-points, spin-polarised): 20 s on 4 vCPUs (AMD EPYC 9R45).", "Together these used 7.1 vCPU-hours.", "Its runs, timed or not, include those on the perfect crystal, but not any shared ones behind its element's energy."]}}